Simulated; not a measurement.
{"formula": "SrMoO3", "space_group": "P2_1/m", "property": "magnetic ordering temperature, exchange couplings and magnons", "method": {"name": "r²SCAN linear response, with a classical Monte Carlo", "program": "The DFT code and UppASD 6.0.2", "known_error": "On insulators it came within a fifth of the measured ordering temperature for 10 of 16 in our first test, but within a quarter for only 3 of 11 in a second, where it gave 0.5 to 5 times the measured one."}, "notes": ["The spins are turned slightly, with all the electrons free to relax, and the energy is mapped on E = −Σ J e·e over pairs of unit vectors, so a positive J favours parallel spins.", "The response is on a k-mesh of 216 points, with 412 empty bands and a smearing of 0.1 eV.", "The response leaves out the U with which the crystal was relaxed.", "The Curie–Weiss temperature is much rougher than an ordering temperature, and can have the wrong sign where couplings compete.", "An element's sites are numbered as they come in the structure.", "The remaining notes are on the crystal's structure and ground state.", "The gap in r²SCAN+U may be too narrow, but a U on Mo or W can also open a gap in a crystal that is really a metal.", "r²SCAN+U can choose the wrong magnetic order, or give one to a crystal that really has none.", "With a U, an order of the d orbitals can distort a crystal far more than it really does."], "caution": "The crystal's structure or ground state is in some doubt; see the notes after the results.", "structure": {"cell": {"a": 5.624, "b": 8.088, "c": 5.645, "beta": 91.39}, "sites": [["Sr", "2e", 0.0165, 0.25, 0.5027], ["Sr", "2e", 0.5165, 0.25, 0.0057], ["Mo", "2a", 0, 0, 0], ["Mo", "2d", 0.5, 0, 0.5], ["O", "2e", 0.4799, 0.25, 0.559], ["O", "2e", 0.9999, 0.25, 0.9535], ["O", "4f", 0.2294, 0.5323, 0.7208], ["O", "4f", 0.2732, 0.0204, 0.2252]], "relaxed_in": "r²SCAN+U (U = 2.7 eV on Mo)", "starting_structure": "a calculated one from the Open Quantum Materials Database"}, "values": {"neel_temperature_K": null}, "ground_state": {"method": "r²SCAN+U", "program": "dft", "energy_above_hull_meV_per_atom": 5, "magnetic_order": "antiferromagnetic"}, "notes_on_the_results": {"notes": ["Since this calculation closes the gap, none of the figures below is given as a value.", "In this calculation it is a metal, although the ground state has a gap, so what follows are a metal's couplings and may be far from the insulator's. Its spins are Mo1 1.62 and Mo2 1.47 μB, with what they induce around them.", "The chief couplings in meV, each with the first atom's number of such neighbours and how their spins lie: Mo1–Mo2 +11.0 (2 at 3.94 Å, parallel), −22.7 (2 at 4.03 Å, opposed), −6.2 (4 at 5.64 Å, opposed); Mo1–Mo1 −26.7 (2 at 4.04 Å, opposed), −10.4 (2 at 5.62 Å, opposed); Mo2–Mo2 −26.1 (2 at 4.04 Å, opposed). They are chosen by strength, number and nearness, and the strongest left out is Mo1–Mo1 −9.0 (2 at 5.65 Å, opposed).", "All of one atom's couplings add up to: Mo1 +185, Mo2 +155 meV. In such a sum each counts as positive where it favours this order. The model fades them out between 7 and 14 Å, and each sum is of the faded ones, though the chief couplings are given whole. In the model, parallel spins lie 135 meV per spin above this order, with the structure held.", "In the model this order is stable against every small turn, so no spiral, canting or other order lies lower.", "In a classical Monte Carlo (UppASD) it orders at 511 K, against 664 K in mean field. The Curie–Weiss temperature is −386 K.", "Magnons, by UppASD's linear spin-wave theory without anisotropy: their band is 269 meV wide, and long waves travel at 87 km/s in the fastest direction and 59 in the slowest. The higher magnons would be broadened by the electrons' spin flips.", "The remaining notes are on the crystal's structure and ground state.", "The crystal's relaxation began in space group Pnma with 20 atoms in the primitive cell, and didn't keep that symmetry.", "The crystal lies 5 meV per atom above another structure of this formula, one from the Materials Project in space group P-1."]}, "run_times": {"this_property": ["r²SCAN single point (40 atoms, 36 k-points, spin-polarised, light settings): 32 s on 16 vCPUs (AMD EPYC).", "r²SCAN single point with exchange couplings (40 atoms, 216 k-points, spin-polarised): 2.3 h on 32 vCPUs (AMD EPYC).", "UppASD, classical Heisenberg Monte Carlo temperature scan with the model's ground state and spin waves (8 spins and 712 couplings per cell, supercells of some thousands of spins): 21 s on 16 vCPUs (Intel Xeon).", "Together these used 74 vCPU-hours."]}}